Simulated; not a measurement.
{"formula": "InGaP2", "space_group": "P-4m2", "property": "core-level shift in X-ray photoemission", "of": {"line": "Ga 2p", "reference": "gallium, in space group 64"}, "method": {"name": "r²SCAN without spin–orbit coupling, with a core electron taken out of one atom in a supercell of 32 atoms, and the valence electrons relaxed (ΔSCF). Our own script subtracts the reference crystal's result", "program": "VASP 6.6.1, with our DFT code and pydefect 0.10.1 for a charged supercell's images", "known_error": "In our tests on 31 lines of mostly covalent crystals with a gap and no oxygen or halogen, it missed the measured shifts by 0.3 eV on average, usually too high, and by about 0.9 in diamond, AlN and ZnS, while in ionic oxides most shifts were about 1 eV too high."}, "notes": ["The hole leaves the supercell charged. The screening part includes a correction of +0.24 eV for its periodic images, with the electrons' permittivity of 9.6 to 9.7 that our DFT code gives in r²SCAN.", "Counted from the valence band's top, as the known error's measurements of such crystals are too, a shift tells as much of that top as of the atom's charge. Counted from the Fermi level, as most spectra are, the line would lie higher by up to that top's real distance from the conduction band. The top is r²SCAN's, whose error differs between kinds of state, so a small shift between two crystals with unlike tops may be the functional's.", "A positive shift is a higher binding energy than the reference's. The initial-state part is from the level's depth in the ground state, and the screening part is positive where the hole is screened less well than in the reference. Satellites, vibrations and surfaces are left out.", "The level's depth is from the crystal's own cell, and the screening part from two runs of the supercell with the same settings, with the hole and without. There the hole's atom is a species of its own, and the others may have softer PAW files.", "The reference was calculated at its measured structure.", "The remaining notes are on the crystal's structure and ground state.", "The gap in r²SCAN is typically 20 to 30% too narrow, by our tests."], "caution": "The crystal's structure or ground state is in some doubt; see the notes after the results.", "structure": {"cell": {"a": 4.002, "c": 5.718}, "sites": [["In", "1a", 0, 0, 0], ["Ga", "1c", 0.5, 0.5, 0.5], ["P", "2g", 0, 0.5, 0.2714]], "relaxed_in": "r²SCAN", "starting_structure": "an ordered model of a disordered alloy, made by putting other elements into a structure from the Materials Project or the Crystallography Open Database and relaxing it with the learned potential PET-OMat"}, "values": {"binding_energy_from_the_valence_band_top_eV": 1116.59, "binding_energy_shift_eV": 0.19, "initial_state_part_eV": -0.48, "screening_part_eV": 0.67, "counted_from": "the valence band's top", "reference_counted_from": "the Fermi level"}, "ground_state": {"method": "r²SCAN", "program": "our DFT code", "energy_above_hull_meV_per_atom": 29, "magnetic_order": "none"}, "notes_on_the_results": {"notes": ["The remaining notes are on the crystal's structure and ground state.", "Another structure of this formula, one from Alexandria in space group I-42d, lies 17 meV per atom below the crystal."]}, "run_times": {"this_property": ["Our DFT code, r²SCAN DFPT permittivity and Born charges with their ground state (4 atoms, 245 k-points, 1,521-point k-mesh for the density and further k-points of its own for the field's response): 58 s on 4 vCPUs (AMD EPYC).", "pydefect, image-charge correction: 2 s on 4 vCPUs (AMD EPYC).", "Its runs, timed or not, include those on its reference."]}}